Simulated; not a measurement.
{"formula": "MgAgZn", "space_group": "Immm", "property": "electric field gradients and quadrupole couplings", "method": {"name": "r²SCAN", "program": "dft", "known_error": "In our tests on 74 crystals, 83 quadrupole couplings of various elements lay typically 10% from the measured ones, and within 25% four times in five, though small ones can be far off."}, "notes": ["The gradients are for atoms at rest. Vzz is the tensor's principal value of largest size. A coupling is the size of eQVzz/h, for the isotope's tabulated quadrupole moment Q (Stone, IAEA, INDC(NDS)-0833, 2021)."], "caution": "Some of these results are doubtful; see the notes after them.", "values": {"sites": {"Mg": {"Vzz_1e21_V_per_m2": -0.4, "asymmetry": 0.06, "isotope": "25Mg", "quadrupole_coupling_size_MHz": 1.92, "highest_NQR_line_MHz": 0.575}, "Ag": {"Vzz_1e21_V_per_m2": 5.9, "asymmetry": 0.34}, "Zn": {"Vzz_1e21_V_per_m2": 4.31, "asymmetry": 0.27, "Vzz_axis": "along b", "isotope": "67Zn", "quadrupole_coupling_size_MHz": 12.7, "highest_NQR_line_MHz": 3.77}}}, "structure": {"cell": {"a": 4.504, "b": 5.822, "c": 7.88}, "sites": [["Mg", "4g", 0, 0.2512, 0], ["Ag", "4i", 0, 0, 0.3253], ["Zn", "4j", 0.5, 0, 0.1601]], "relaxed_in": "r²SCAN", "starting_structure": "a guess, made by putting other elements into another crystal's structure, and relaxing or resizing it with learned potentials"}, "ground_state": {"method": "r²SCAN", "program": "dft", "energy_above_hull_meV_per_atom": 52, "magnetic_order": "none"}, "notes_on_the_results": {"notes": ["At Mg and Ag, a coarser mesh of k-points may change the gradient by up to a quarter, or by 0.04 × 10²¹ V/m² where it is small.", "The remaining notes are on the crystal's structure and ground state.", "The crystal lies 52 meV per atom above another structure of this formula, one built by analogy with a form of MgCuZn, in space group Imma."]}, "run_times": {"this_property": ["r²SCAN single point with electric field gradients (6 atoms, 3,888 k-points): 21 s on 16 vCPUs (Intel Xeon).", "r²SCAN single point with electric field gradients (6 atoms, 1,728 k-points): 37 s on 4 vCPUs (Intel Xeon).", "Together these used 8.1 vCPU-minutes."]}}